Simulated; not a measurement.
{"formula": "YbCrF5", "space_group": "C2/c", "property": "altermagnetism and spin splitting", "method": {"name": "r²SCAN+U (U = 1 eV on Cr)", "program": "dft", "known_error": "Its classing of a given order agreed with a second analysis for all 137 antiferromagnets in our tests, so it is as sure as the calculated order and structure."}, "notes": ["The values leave out spin–orbit coupling.", "The remaining notes are on the crystal's structure and ground state.", "r²SCAN binds trivalent Yb too weakly, by about 0.6 eV for each Yb atom beyond its usual error, and divalent YbCl₂ by 0.4, in our tests against measurement. It also puts Yb's filled 4f levels too high, which narrows the gap of a compound of divalent Yb or closes it.", "r²SCAN+U can choose the wrong magnetic order, or give one to a crystal that really has none."], "caution": "The crystal's structure or ground state is in some doubt; see the notes after the results.", "values": {"is_altermagnet": false, "largest_spin_moment_within_a_sphere_μB": 2.75, "best_other_order_less_best_altermagnet_meV_per_magnetic_atom": -122}, "structure": {"cell": {"a": 9.045, "b": 6.463, "c": 7.75, "beta": 115.32}, "sites": [["Yb", "4e", 0, 0.4507, 0.25], ["Cr", "4a", 0, 0, 0], ["F", "4e", 0, 0.0913, 0.25], ["F", "8f", 0.0116, 0.3037, 0.969], ["F", "8f", 0.234, 0.0226, 0.6201]], "relaxed_in": "r²SCAN+U (U = 1 eV on Cr)", "starting_structure": "a guess, made by putting other elements into another crystal's structure, and relaxing or resizing it with learned potentials"}, "ground_state": {"method": "r²SCAN+U", "program": "dft", "energy_above_hull_meV_per_atom": 0, "magnetic_order": "antiferromagnetic"}, "notes_on_the_results": {"notes": ["In the calculated order, spins are parallel out to 3.88 Å, and opposed in half of the Cr–Cr pairs at 5.56 Å and in all at 6.46 Å. The real crystal's pattern can be another.", "It isn't an altermagnet, since a translation takes one spin's atoms to the other's, which makes the two spins' bands the same at every k-point. Of the orders that were searched, the best altermagnet lies 122 meV per Cr higher. That compares the best order of each sort on the structure and k-points of the search's rougher runs, and so leaves out what each gains by relaxing.", "The remaining notes are on the crystal's structure and ground state.", "The lowest calculated mixture of competing phases rests on the fitted energy of Cr, with which that metal's compounds are usually off by 0.1 eV for each of its atoms, and seldom by over 0.3. Alloys and other metal-rich compounds of Cr are left out in r²SCAN+U, and one of them might lower the mixture.", "The crystal comes out as a metal with its U, which suits insulators: a U favours moments, and an order of charges or orbitals that would open a gap can be missed."]}}